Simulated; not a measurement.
{"formula": "AgAlTe2", "space_group": "I-42d", "property": "relaxed structure and ground state", "method": {"name": "r²SCAN+D4", "program": "dft", "in_general": "The crystal is relaxed with density functional theory in a plane-wave PAW code, using r²SCAN+D4, with spin. That is r²SCAN, a meta-GGA functional, with the D4 correction for dispersion forces. DFT starts from a learned potential's guess (PET-MAD or PET-OMat) where that lies near the starting structure, and from the starting structure too where the guess goes far. A few collinear magnetic orders are tried wherever a moment survives, and the relaxation keeps the starting symmetry unless such an order lowers it. All this is at 0 K, for perfectly ordered crystals, without zero-point energy, spin–orbit coupling or a Hubbard U. D4 adds an attraction between pairs of atoms, whose strength goes by their elements, their numbers of neighbours and their estimated charges, and a term for triples. For many elements the pairs' strength can change abruptly with the number of neighbours, which put steps of up to 40 meV per atom in the energies of their measured crystals as we scaled the cells. Such steps turned up with Be, Na, Mg, K, Ca, Cr, Mn, Fe, Co, Ni, Rb, Sr, Tc, Ru, Pd, In, Sn, Cs, Ba, Eu, Re, Os, Tl and Pb, though seldom with some of them. Smaller ones, of up to about 7 meV per atom, also turned up with some of the other elements, most often Mo and W.", "caveats": ["Spin–orbit coupling, which is left out, may narrow this gap. In our tests on 257 tellurides, pooled over methods from PBE and r²SCAN to hybrids and G₀W₀, it took 0.2 eV off the gap in the median, and up to 0.6."]}, "values": {"volume_Å3_per_atom": 30.33, "density_g_per_cm3": 5.34, "formation_energy_eV_per_atom": -0.414, "band_gap_eV": 1.75, "least_direct_gap_eV": 1.75, "magnetic_order": "none"}, "structure": {"cell": {"a": 6.348, "c": 12.042}, "sites": [["Ag", "4a", 0, 0, 0], ["Al", "4b", 0, 0, 0.5], ["Te", "8d", 0.2714, 0.25, 0.125]], "relaxed_in": "r²SCAN+D4", "starting_structure": "a measured one from the Crystallography Open Database", "before_relaxation": {"space_group": "I-42d", "cell": {"a": 6.296, "c": 11.83}, "sites": [["Ag", "4a", 0, 0, 0], ["Al", "4b", 0, 0, 0.5], ["Te", "8d", 0.26, 0.25, 0.125]]}}, "measured": ["Measured at an unlisted temperature: a = 6.296 Å and c = 11.830 Å (Hahn et al., Zeitschrift für anorganische und allgemeine Chemie, 1953; COD 1509169). The relaxed volume is 3.5% larger. In the measured cell, the relaxed fractional coordinates put every atom within 0.08 Å of its measured place."], "notes_on_the_results": {"notes": ["Relaxed AgAlTe₂: space group I-42d, 8 atoms in the primitive cell, 30.33 Å³ per atom, 5.34 g/cm³", "Neighbours: Ag has 4 Te at 2.78 Å [AgTe₄ tetrahedron, angles 107 to 115°]. Al has 4 Te at 2.62 Å [AlTe₄ tetrahedron]. Te has 2 Al at 2.62 Å and 2 Ag at 2.78 Å.", "Formation energy: −0.414 eV per atom, from fcc Ag (space group Fm-3m), fcc Al (space group Fm-3m) and trigonal Te (space group P3_121).", "Magnetism: no moments survive from a start with parallel spins.", "Band gap (r²SCAN+D4): 1.75 eV, direct, at Γ. Spin–orbit coupling, which is left out, may narrow this gap. In our tests on 257 tellurides, pooled over methods from PBE and r²SCAN to hybrids and G₀W₀, it took 0.2 eV off the gap in the median, and up to 0.6."]}, "run_times": {"this_calculation": ["r²SCAN+D4 single point, 2 runs (8 atoms): 7 s (147 k-points) and 10 s (36 k-points, spin-polarised) on 4 vCPUs (AMD EPYC).", "r²SCAN+D4 relaxation (8 atoms, 36 k-points, 5 steps): 12 s on 4 vCPUs (Intel Xeon).", "r²SCAN+D4 single point with band energies, 2 runs (8 atoms, 36 k-points): 5 s (bands at 3 k-points) and 12 s (bands at 49 k-points) on 4 vCPUs (AMD EPYC).", "Together these used 3.1 vCPU-minutes."]}}